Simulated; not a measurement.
{"step": "RuH(PF3)3* → RuH(PF3)2* + PF3*", "face": "RuAl(110)", "about": "Part of a network of reactions for the thermal atomic layer deposition of RuAl on itself. The slab was cut from the crystal at rev-vdW-DF2's lattice (a = 2.993 Å), and is 6.3 Å thick, with its lowest 50% of atoms held and Al and Ru outermost. In rev-vdW-DF2 its surface energy is 42% above that of the lowest face that was tried, (100), at chemical potentials midway between those of the film's equilibria with its two neighbouring solids. In rev-vdW-DF2's tests of this slab with Cl, CO and an adatom, a finer k-mesh than the energies' moved an energy of adsorption by up to 0.007 eV (0.4%), a wider cell (where the site was the same) by 0.01 eV (0.6%), and more held layers by 0.05 eV (2.7%), where the percentages are of those energies' mean size. The clean slab has no moment in rev-vdW-DF2, but r²SCAN+rVV10 has a magnetic state that is 1 meV an atom lower, which isn't used.", "method": "Plane-wave PAW DFT in our DFT code. rev-vdW-DF2 made the structures and vibrations, from starts that learned potentials proposed, and r²SCAN+rVV10, optB88-vdW and RPBE are single points on those structures. optB88-vdW is close kin to rev-vdW-DF2, so their agreement shows little, and RPBE has no dispersion, so it binds large fragments too weakly. A star marks what is adsorbed. Each fragment is alone in its cell on a clean face, where a film that grows is crowded and rough. Energies are electronic, with no zero-point energy unless they say so. The slab is Al56Ru56, with its lowest 56 atoms held, in a cell of 1.77 nm² by 25 Å, with a dipole correction. Its k-mesh is 2×2 shifted for structures and 3×3 shifted for energies, which are extrapolated from a Gaussian smearing of 0.2 eV. Each energy had a search for lower electronic states. rev-vdW-DF2's also tested for a magnet, and the other methods have spin only where it found one. Wavenumbers are with the slab held still, so by the reduced mass the stretch of a bond to one of its atoms is too low, by up to about half where that atom is much the lighter. Reactants and products are each at their lowest found, and apart, from runs that aren't among those timed here. Atoms count as bonded within 1.22 times the sum of their covalent radii plus 0.1 Å, and hollows of different stacking aren't told apart.", "search": "The learned potential PET-MAD began 18 scans and 40 guesses with the bonds half made, and refined the lowest, which it also tried at 24 other places. Another learned potential climbed from 32 copies of the lowest tops. DFT tried 3 of the lowest paths, and a lower one may exist. Moves between sites and conformers are taken to be faster than the step. One calculator jumped between all these structures, which is the likely cause of any warning on its trajectory's energy.", "known_errors": ["Against 15 barriers of small molecules on Ru, Rh, Ir and NiAl, derived from measurements (three are those of functionals that match molecular beams, one of them RPBE), the mean absolute error was 0.41 eV (46% of the mean size) in rev-vdW-DF2, 0.50 (55%) in r²SCAN+rVV10, 0.35 (39%) in optB88-vdW and 0.16 (18%) in RPBE. On average rev-vdW-DF2 put the 7 from the gas 0.56 eV (77%) too low, the 5 splittings on the surface 0.29 eV (31%) too low and the 3 recombinations 0.28 eV (22%) too high. In rev-vdW-DF2, 29 differences between them of over 0.2 eV (0.87 on average) were 58% off, and 86% had the right sign. So rev-vdW-DF2 missed our pass mark (0.2 eV and 25%, with differences under 50% off and 85% right in sign). RPBE met it. Trends between faces are barely tested. No measured case had a halogen, a precursor or a large ligand, or was on Mo or a silicide.", "In all 26 whole reactions that were checked against tabulated enthalpies (of metal halides, carbonyls and RuO₄), all four methods put the way from the gaseous precursor to the film too far uphill, by a mean 1.6 to 1.9 eV a molecule (47% to 57% of the mean size). Their spread doesn't show this error, and how it's shared among the steps is unknown.", "A random 162 steps were searched again on PET-MAD alone, about three times as hard and from another seed. In rev-vdW-DF2 its top was over 0.1 eV lower (about 14% of a typical barrier) in 24, and that much higher in 11. Only 10 of the lower ones were converged saddles that lead to the products, and those were at most 0.5 eV lower.", "As a test of the program alone, VASP made r²SCAN+rVV10 single points on the same structures for 1099 steps of smaller fragments without spin. Its barriers differed from our DFT code's by a mean 0.004 eV (0.6% of their mean size), and by at most 0.03."], "outcome": "The top is a saddle that was converged on DFT's forces, with a negative curvature along its mode. DFT relaxations from its two sides gave the structures before and after it. Those could stop at 0.05 eV/Å, so either may be a shelf and no true minimum.", "top_above_the_reactants_eV": {"rev-vdW-DF2": 0.28, "r²SCAN+rVV10": 0.29, "optB88-vdW": 0.26, "RPBE": 0.26, "range": "0.03 eV, 11% of their mean size (0.03 eV without RPBE)"}, "reaction_energy_eV": {"rev-vdW-DF2": -0.53, "r²SCAN+rVV10": -0.64, "optB88-vdW": -0.48, "RPBE": -0.54, "range": "0.16 eV, 29% of their mean size (0.16 eV without RPBE)", "signs": "agree"}, "rates": {"about": "By transition-state theory, at kT/h over the highest in free energy of the top and the two sides, with no tunnelling, diffusion or count of equivalent paths. Where two fragments meet, a constant is per site, and is to be multiplied by both coverages. The adsorbate's atoms vibrate harmonically on a rigid slab, with imaginary modes and those under 50 cm⁻¹ raised to that, which understates the entropy of what is loosely bound.", "°C": [200, 300, 400], "forward": {"rev-vdW-DF2_zero_point_change_to_the_top_eV": 0.01, "rev-vdW-DF2_prefactor_over_the_top_at_300_°C_per_s": "2.3e+12", "log10_rate_constant_per_s": {"rev-vdW-DF2": [9.3, 9.8, 10.2], "r²SCAN+rVV10": [9.2, 9.7, 10.1], "optB88-vdW": [9.5, 10.0, 10.4], "RPBE": [9.5, 10.0, 10.4], "range": [0.3, 0.3, 0.3], "range_without_RPBE": [0.3, 0.3, 0.3]}}, "backward": {"rev-vdW-DF2_zero_point_change_to_the_top_eV": 0.01, "rev-vdW-DF2_prefactor_over_the_top_at_300_°C_per_s": "2.4e+12", "log10_rate_constant_per_s": {"rev-vdW-DF2": [3.6, 5.1, 6.2], "r²SCAN+rVV10": [2.3, 4.1, 5.3], "optB88-vdW": [4.3, 5.7, 6.7], "RPBE": [3.7, 5.2, 6.3], "range": [2.0, 1.6, 1.4], "range_without_RPBE": [2.0, 1.6, 1.4]}}}, "in_rev-vdW-DF2": {"apart": {"RuH(PF3)3*": "Ru to 2 Al and 2 Ru; H to 1 Ru", "RuH(PF3)2*": "Ru to 2 Al and 2 Ru; P to 1 Ru; H to 1 Ru", "PF3*": "P to 1 Ru"}, "along_the_path": {"before": {"eV_against_the_top_on_the_structures_mesh": -0.01, "parting_Ru1–P3_Å": 2.81, "bonded": "Ru to 2 Al and 2 Ru; P to 1 Ru; H to 1 Ru"}, "top": {"eV_against_the_top_on_the_structures_mesh": 0.0, "parting_Ru1–P3_Å": 2.94, "bonded": "Ru to 2 Al and 2 Ru; P to 1 Ru; H to 1 Ru"}, "after": {"eV_against_the_top_on_the_structures_mesh": -0.16, "parting_Ru1–P3_Å": 3.41, "bonded": "Ru to 2 Al and 1 Ru; P to 1 Ru; H to 1 Ru"}}, "at_the_top": {"bonds_to_the_slab_Å": {"Ru1–Al(s)": [2.6, 2.61], "Ru1–Ru(s)": [2.82, 2.84], "P3–Ru(s)": [2.2], "H14–Ru(s)": [1.87]}, "own_bonds_Å": {"Ru1–P3": 2.94, "F2–P3": 1.59, "P3–F4": 1.59, "P3–F5": 1.63, "Ru1–P7": 2.19, "F6–P7": 1.59, "P7–F8": 1.59, "P7–F9": 1.58, "Ru1–P11": 2.19, "F10–P11": 1.59, "P11–F12": 1.58, "P11–F13": 1.58, "Ru1–H14": 1.68}, "bader_charge_e": -0.84, "bader_charges_e": {"Ru1": -0.39, "F2": -0.8, "P3": 2.18, "F4": -0.8, "F5": -0.82, "F6": -0.81, "P7": 2.37, "F8": -0.8, "F9": -0.79, "F10": -0.8, "P11": 2.38, "F12": -0.8, "F13": -0.79}, "work_function_eV": {"clean": 4.91, "with_it": 5.42}, "d_band_centre_of_the_bonded_atoms_when_clean_eV": -0.83, "largest_move_of_a_slab_atom_Å": 0.3, "wavenumbers_cm-1": "46i 10i 10 25 35 41 48 62 66 67 86 120 162 173 184 190 202 203 207 270 290 307 341 346 347 361 372 483 491 499 520 663 766 771 784 796 801 802 812 854 977 1537", "structure_Å": "Ru1 0.00 0.00 2.01; F2 -0.63 2.89 3.40; P3 -1.72 2.36 2.36; F4 -2.61 1.50 3.36; F5 -2.65 3.69 2.55; F6 2.99 -0.08 3.29; P7 1.59 0.67 3.36; F8 2.16 2.15 3.27; F9 1.41 0.61 4.92; F10 -2.71 -1.41 3.28; P11 -1.14 -1.22 3.43; F12 -0.78 -2.76 3.55; F13 -1.13 -0.89 4.97; H14 0.95 -1.38 1.84; Al(s) 1.22 1.03 -0.04; Al(s) -1.40 -0.83 -0.04; Ru(s) 1.14 -1.63 0.00; Ru(s) -1.31 1.82 0.27"}}, "notes": ["Whatever has over nine atoms other than H is in a wider cell than the rest. Each energy is taken against its own cell's clean slab."], "run_times": ["a search for a fragment's poses with the learned potential PET-MAD (126 atoms): 1,053 s on 16 vCPUs (AMD EPYC).", "a search for a step's saddles with the learned potential PET-MAD (126 atoms): 1,780 s on 16 vCPUs (AMD EPYC).", "rev-vdW-DF2 search for a saddle and its ends in our DFT code, with the learned potential PET-MAD choosing the steps, 2 runs (126 atoms): 1,235 to 2,197 s each on 16 vCPUs (AMD EPYC, Intel Xeon).", "rev-vdW-DF2 relaxation of a slab in our DFT code (112 atoms): 59 s on 16 vCPUs (Intel Xeon).", "rev-vdW-DF2 single point on a slab in our DFT code, with a search for lower electronic states, 3 runs (112 to 126 atoms): 43 to 1,091 s each on 16 vCPUs (AMD EPYC, Intel Xeon).", "r²SCAN+rVV10 single point on a slab in our DFT code, with a search for lower electronic states, 2 runs (112 to 126 atoms): 177 to 867 s each on 16 vCPUs (AMD EPYC, Intel Xeon).", "optB88-vdW single point on a slab in our DFT code, with a search for lower electronic states, 2 runs (112 to 126 atoms): 121 to 302 s each on 16 vCPUs (AMD EPYC, Intel Xeon).", "RPBE single point on a slab in our DFT code, with a search for lower electronic states, 2 runs (112 to 126 atoms): 61 to 69 s each on 16 vCPUs (AMD EPYC).", "searches for saddles and their ends with a learned potential, and not DFT (126 atoms): 21 s on one shared H100.", "rev-vdW-DF2 force constants of an adsorbate by finite differences in our DFT code, 3 runs (126 atoms): 714 to 1,600 s each on 16 vCPUs (AMD EPYC, Intel Xeon)."]}